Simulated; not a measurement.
{"material": "amorphous Hf₆₂La₂₂Si₁₆ oxynitride with 19% N", "family": "amorphous high-κ oxides", "design": {"base": "Hf", "second": "La", "second_percent": 22, "third": "Si", "third_percent": 16, "fourth": null, "fourth_percent": 0, "nitrogen": 19}, "nominal_atomic_percent": {"Hf": 22.74, "La": 8.07, "N": 12.03, "O": 51.29, "Si": 5.87}, "method": "One cell of this glass, which learned potentials quenched from the melt and DFT then relaxed. One cell's values scatter about the glass's. Springs kept the hot anions from pairing. So fast a quench leaves more disorder than a real glass has, and the composition may really crystallise or unmix. VASP then calculated the cells in r²SCAN+rVV10 at one k-point, without spin. A cell counts as relaxed if no force is over 0.15 eV/Å. A learned potential proposes how the ions follow a strain or a field, and directions in which it slides are pinned. That can leave one cell's modulus a fifth too high. The moduli are Voigt's averages, an upper bound. Neighbours are counted within 1.32 times the cation's usual distance to its three nearest anions, and their means are over the cations. The mean bond length averages each kind of bond's median. The formation energy is from the elements' crystals and molecules, whose runs had their own cutoff and k-meshes, with no correction. The electrons' responses are plain r²SCAN's. The spectrum is of independent electrons on a finer mesh, with the empty bands raised by HSE06's shift. Tauc's line is fitted where α is 30,000 to 200,000 per cm, and no gap is given where it ends well below the cells' lowest transitions. The index is at 633 nm, from ε∞ in a finite field, with that spectrum's dispersion.", "check_against_measurements": {"summary": "Against measurements on dense films and bulk glasses of oxides and oxynitrides, this method's mean error, and its root-mean-square error in a change, were: density 1% low and 5% (45 cases); Young's modulus 18% low and 21% (29 cases); index 1% high and 3% (34 cases); dielectric constant κ 3% low and 37% (76 cases); Tauc gap 13% low and 23% (31 cases, and 1 with no value). Over amorphous materials of all sorts, they were 1% high and 2% for 50 bond lengths, and 1% high and 13% for 53 coordination numbers. No formation energy or thermal conductivity was compared.", "properties": {"density": {"bar": "met", "least_change_taken_as_resolved": "12%"}, "Young's modulus": {"bar": "missed, with an error in a change of 21% (23% among films), against a bar of 11% and 64% for predicting no change", "least_change_taken_as_resolved": "26%"}, "refractive index": {"bar": "missed, with an error in a change of 4.1% among films, against a bar of 3.5% and 19% for predicting no change", "least_change_taken_as_resolved": "7%"}, "dielectric constant κ": {"bar": "missed, with an error in a change of 37% (45% among films), against a bar of 15% and 90% for predicting no change", "least_change_taken_as_resolved": "57%"}, "Tauc gap": {"bar": "missed, with an error in a change of 23%, against a bar of 9% and 39% for predicting no change", "least_change_taken_as_resolved": "26%"}, "mean bond length": {"bar": "missed, with an error in a change of 2.7% among films, against a bar of 2% and 22% for predicting no change", "least_change_taken_as_resolved": "4%"}, "mean coordination number": {"bar": "missed, with an error in a change of 13% (15% among films), against a bar of 10% and 69% for predicting no change", "least_change_taken_as_resolved": "17%"}}}, "atoms_in_the_cell": {"Hf": 22, "La": 8, "N": 12, "O": 50, "Si": 6}, "density_g_per_cm3": 7.836, "youngs_modulus_gpa": 131.381, "mean_coordination": 5.944, "mean_bond_length_angstrom": 2.18, "formation_energy_ev_per_atom": -3.207, "static_dielectric_constant": 19.86, "refractive_index": 2.134, "tauc_gap_ev": 3.834, "bulk_modulus_gpa": 122.273, "shear_modulus_gpa": 49.731, "electronic_dielectric_constant": 4.381, "hse06_gap_between_levels_at_gamma_ev": 3.671, "failures": [], "structure_from_the_learned_potential": {"cubic_cell_side_angstrom": 10.962, "positions_angstrom": {"Hf": [[6.65, 3.185, 6.251], [8.607, 5.802, 3.323], [7.427, 0.552, 2.143], [9.216, 2.666, 4.028], [6.531, 8.581, 4.029], [2.874, 9.37, 4.203], [3.577, 4.435, 5.466], [10.477, 2.096, 10.926], [8.045, 10.936, 5.72], [0.082, 5.192, 0.237], [9.726, 2.907, 7.471], [9.194, 8.048, 0.778], [0.154, 6.871, 8.336], [10.779, 0.158, 2.515], [1.261, 3.839, 2.789], [8.345, 5.199, 8.967], [10.908, 5.152, 5.659], [5.106, 0.955, 4.33], [10.023, 10.358, 8.354], [3.362, 6.605, 2.2], [5.111, 6.915, 6.4], [4.979, 10.002, 1.358]], "La": [[7.042, 1.707, 9.508], [3.42, 6.62, 9.386], [1.567, 9.269, 0.236], [7.029, 8.976, 9.152], [3.091, 1.801, 0.836], [5.606, 3.752, 2.546], [1.419, 1.149, 5.882], [10.665, 8.664, 5.253]], "N": [[9.404, 6.536, 5.104], [7.999, 7.866, 2.605], [5.239, 1.014, 2.214], [1.709, 8.241, 8.857], [0.887, 3.33, 0.722], [6.83, 10.36, 0.542], [7.873, 3.441, 7.994], [7.975, 8.859, 5.734], [6.664, 10.551, 3.87], [5.295, 7.998, 2.186], [2.882, 2.999, 6.832], [10.181, 4.904, 7.68]], "O": [[3.016, 2.948, 2.729], [10.801, 3.02, 5.749], [3.733, 10.483, 10.657], [0.953, 10.348, 3.988], [10.572, 9.207, 1.725], [1.587, 5.605, 1.751], [3.12, 10.09, 2.317], [4.669, 8.478, 5.047], [4.441, 5.248, 0.598], [1.243, 5.735, 9.706], [5.5, 4.87, 6.393], [9.825, 6.256, 1.567], [6.317, 1.077, 5.98], [7.728, 2.515, 2.636], [5.458, 2.868, 0.072], [0.776, 6.763, 6.423], [9.475, 3.899, 10.449], [6.478, 5.012, 9.808], [9.486, 9.397, 10.107], [6.925, 5.62, 2.036], [3.452, 1.555, 9.173], [3.396, 0.303, 4.947], [9.108, 0.442, 3.739], [1.089, 10.775, 8.16], [8.527, 2.094, 5.859], [5.445, 2.556, 7.916], [3.099, 7.691, 0.452], [0.917, 0.596, 0.742], [10.206, 4.463, 3.514], [10.091, 8.494, 7.616], [3.94, 4.127, 9.271], [1.692, 4.666, 4.647], [5.237, 7.683, 8.196], [6.789, 6.718, 5.07], [10.152, 1.557, 8.977], [5.076, 2.955, 4.728], [7.805, 4.188, 4.55], [5.672, 10.932, 8.967], [7.813, 6.667, 7.547], [9.299, 1.041, 1.132], [2.258, 7.67, 3.447], [3.527, 10.092, 7.962], [8.096, 10.87, 7.95], [9.694, 6.618, 9.957], [7.246, 7.474, 0.097], [3.356, 6.127, 6.592], [4.197, 5.394, 3.613], [10.123, 10.887, 6.285], [0.214, 2.051, 3.272], [1.895, 9.297, 6.154]], "Si": [[6.693, 7.208, 1.624], [3.866, 2.85, 8.151], [5.155, 4.333, 10.417], [8.104, 7.174, 6.011], [2.029, 9.469, 7.771], [4.103, 0.042, 9.133]]}}, "structure_relaxed_by_dft": {"cubic_cell_side_angstrom": 10.938, "positions_angstrom": {"Hf": [[6.635, 3.186, 6.256], [8.595, 5.795, 3.324], [7.382, 0.497, 2.15], [9.199, 2.661, 4.02], [6.534, 8.567, 4.046], [2.861, 9.356, 4.157], [3.58, 4.432, 5.449], [10.435, 2.088, 10.902], [8.017, 10.936, 5.724], [0.089, 5.197, 0.247], [9.722, 2.905, 7.459], [9.156, 8.043, 0.776], [0.144, 6.862, 8.304], [10.73, 0.156, 2.496], [1.265, 3.84, 2.788], [8.325, 5.192, 8.999], [10.891, 5.15, 5.649], [5.107, 0.953, 4.341], [10.036, 10.351, 8.331], [3.378, 6.586, 2.181], [5.087, 6.919, 6.369], [4.925, 9.898, 1.284]], "La": [[7.04, 1.727, 9.508], [3.43, 6.61, 9.349], [1.532, 9.214, 0.228], [7.041, 8.937, 9.085], [3.048, 1.733, 0.86], [5.607, 3.735, 2.543], [1.407, 1.149, 5.82], [10.64, 8.657, 5.23]], "N": [[9.38, 6.531, 5.11], [7.972, 7.859, 2.605], [5.238, 0.93, 2.209], [1.726, 8.237, 8.81], [0.874, 3.317, 0.735], [6.829, 10.215, 0.575], [7.87, 3.437, 7.984], [7.937, 8.847, 5.769], [6.69, 10.538, 3.948], [5.268, 7.955, 2.21], [2.877, 2.979, 6.796], [10.167, 4.905, 7.663]], "O": [[3.032, 2.959, 2.727], [10.756, 3.016, 5.715], [3.698, 10.433, 10.579], [0.945, 10.329, 3.96], [10.532, 9.18, 1.751], [1.588, 5.597, 1.725], [3.077, 10.093, 2.254], [4.64, 8.464, 5.01], [4.42, 5.234, 0.622], [1.247, 5.765, 9.702], [5.484, 4.874, 6.369], [9.809, 6.259, 1.58], [6.289, 1.088, 6.02], [7.685, 2.479, 2.648], [5.4, 2.83, 0.099], [0.782, 6.766, 6.393], [9.436, 3.891, 10.426], [6.442, 4.947, 9.791], [9.536, 9.376, 10.087], [6.911, 5.606, 2.048], [3.437, 1.551, 9.15], [3.375, 0.305, 4.877], [9.097, 0.441, 3.736], [1.118, 10.773, 8.127], [8.496, 2.104, 5.85], [5.434, 2.59, 7.923], [3.201, 7.744, 0.446], [0.876, 0.572, 0.715], [10.196, 4.459, 3.506], [10.064, 8.484, 7.587], [3.882, 4.112, 9.271], [1.698, 4.64, 4.648], [5.224, 7.693, 8.17], [6.776, 6.71, 5.077], [10.146, 1.553, 8.956], [5.07, 2.953, 4.715], [7.799, 4.186, 4.534], [5.684, 10.916, 8.973], [7.799, 6.653, 7.569], [9.235, 1.046, 1.125], [2.236, 7.664, 3.39], [3.556, 10.099, 7.866], [8.098, 10.858, 7.966], [9.683, 6.614, 9.949], [7.218, 7.415, 0.082], [3.343, 6.115, 6.603], [4.2, 5.404, 3.624], [10.109, 10.893, 6.274], [0.23, 2.044, 3.258], [1.894, 9.287, 6.104]], "Si": [[6.671, 7.191, 1.628], [3.842, 2.846, 8.137], [5.104, 4.298, 10.411], [8.09, 7.165, 6.032], [2.055, 9.465, 7.721], [4.103, 0.044, 9.08]]}}, "run_times": ["melt and quench on the learned potential PET-MAD-S 1.6 (with VASP's single points, to correct its pressure), 6 runs (98 to 101 atoms): 7,176 to 8,867 s each on 4 vCPUs (AMD EPYC).", "r²SCAN+rVV10 relaxation in VASP, 6 runs (98 to 101 atoms): 547 to 1,857 s each on 16 vCPUs (AMD EPYC).", "r²SCAN response to a field in VASP, 4 runs (98 to 101 atoms): 2,549 to 3,734 s each on 16 vCPUs (AMD EPYC).", "r²SCAN+rVV10 force constants in VASP, 4 runs (98 to 101 atoms): 803 to 2,036 s each on 16 vCPUs (AMD EPYC).", "r²SCAN+rVV10 elastic constants in VASP, 6 runs (98 to 101 atoms): 1,294 to 6,812 s each on 16 vCPUs (AMD EPYC, Intel Xeon).", "HSE06 levels in VASP, 4 runs (98 to 101 atoms): 208 to 541 s each on 16 vCPUs (AMD EPYC, Intel Xeon).", "r²SCAN optical spectrum in VASP, 4 runs (98 to 101 atoms): 842 to 1,251 s each on 16 vCPUs (AMD EPYC)."]}